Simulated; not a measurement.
{"formula": "Sr3Fe3N5", "space_group": "P-1", "property": "magnetic ordering temperature, exchange couplings and magnons", "method": {"name": "r²SCAN linear response, with a classical Monte Carlo", "program": "The DFT code and UppASD 6.0.2", "known_error": "On insulators it came within a fifth of the measured ordering temperature for 10 of 16 in our first test, but within a quarter for only 3 of 11 in a second, where it gave 0.5 to 5 times the measured one."}, "notes": ["These values belong to the calculated collinear order, which may well not be the real one, and another order would have others.", "The spins are turned slightly, with all the electrons free to relax, and the energy is mapped on E = −Σ J e·e over pairs of unit vectors, so a positive J favours parallel spins.", "The response is on a k-mesh of 96 points, with 232 empty bands and a smearing of 0.05 eV.", "The model leaves out anisotropy, which can hold a collinear order against a small gain.", "The Curie–Weiss temperature is much rougher than an ordering temperature, and can have the wrong sign where couplings compete.", "A coupling's neighbours are the number of such pairs that an atom of its first site has, on average.", "With the same couplings, quantum spins S would have mean-field and Curie–Weiss temperatures (S + 1)/S times as large as these classical ones.", "For Cr, Mn, Fe and Ni, r²SCAN's couplings are about 1.1 to 1.7 times too strong (judging by Alaei et al., arXiv:2504.15764). Classical spins order too low, which partly hides that in the temperature.", "An element's sites are numbered as they come in the structure.", "The remaining notes are on the crystal's structure and ground state.", "r²SCAN can choose the wrong magnetic order, or give one to a crystal that really has none."], "caution": "Some of these results are doubtful; see the notes after them.", "values": {"neel_temperature_K": null, "mean_field_temperature_K": null, "curie_weiss_temperature_K": -2700, "model_keeps_the_order": false, "magnon_bandwidth_meV": null, "mean_spins_with_what_they_induce_μB": {"Fe1": 3.69, "Fe2": 3.92, "Fe3": 3.9}, "chief_couplings": [{"pair": "Fe1–Fe1", "distance_Å": 2.46, "neighbours": 1, "spins": "opposed", "J_meV": -201.8}, {"pair": "Fe3–Fe3", "distance_Å": 2.49, "neighbours": 1, "spins": "opposed", "J_meV": -227.8}, {"pair": "Fe1–Fe2", "distance_Å": 2.51, "neighbours": 1, "spins": "opposed", "J_meV": -225.2}, {"pair": "Fe1–Fe2", "distance_Å": 3.47, "neighbours": 1, "spins": "parallel", "J_meV": -75.5}, {"pair": "Fe1–Fe2", "distance_Å": 3.91, "neighbours": 1, "spins": "opposed", "J_meV": -110.5}, {"pair": "Fe1–Fe3", "distance_Å": 3.49, "neighbours": 1, "spins": "opposed", "J_meV": -116.1}, {"pair": "Fe2–Fe3", "distance_Å": 3.55, "neighbours": 1, "spins": "opposed", "J_meV": -209.1}, {"pair": "Fe2–Fe3", "distance_Å": 3.78, "neighbours": 1, "spins": "parallel", "J_meV": -77.9}]}, "structure": {"cell": {"a": 5.724, "b": 7.235, "c": 8.735, "alpha": 108.83, "beta": 104.74, "gamma": 94.99}, "sites": [["Sr", "2i", 0.1593, 0.179, 0.2074], ["Sr", "2i", 0.1667, 0.3665, 0.8774], ["Sr", "2i", 0.3041, 0.9153, 0.6092], ["Fe", "2i", 0.1887, 0.4586, 0.575], ["Fe", "2i", 0.4077, 0.6237, 0.2972], ["Fe", "2i", 0.411, 0.8269, 0.9779], ["N", "2i", 0.1273, 0.5598, 0.3819], ["N", "2i", 0.2584, 0.0301, 0.9119], ["N", "2i", 0.3042, 0.2124, 0.521], ["N", "2i", 0.2997, 0.7251, 0.1246], ["N", "2i", 0.4342, 0.6136, 0.7778]], "relaxed_in": "r²SCAN", "starting_structure": "a calculated one from the Materials Project"}, "ground_state": {"method": "r²SCAN", "program": "dft", "energy_above_hull_meV_per_atom": 0, "magnetic_order": "antiferromagnetic"}, "notes_on_the_results": {"notes": ["In this calculation it is an insulator.", "All of one atom's couplings add up to: Fe1 +578, Fe2 +403, Fe3 +484 meV. In such a sum each counts as positive where it favours this order. The model fades them out between 7 and 14 Å, and each sum is of the faded ones, though the chief couplings are given whole. In the model, parallel spins lie 594 meV per spin above this order, with the structure held.", "Cooled in UppASD, the model ends in a spiral or canted state, 4.0 meV per spin below this order. That gain is 1.6% of the cooled state's energy. In that state the Fe1–Fe1 pairs at 2.46 Å that are opposed in this order have a mean cosine of −0.71, and the Fe1–Fe2 pairs at 3.47 Å that are parallel in this order have a mean cosine of +0.20.", "In a classical Monte Carlo (UppASD) the cooled state orders at 623 K, against 1930 K in mean field. Since that state isn't the collinear order that was calculated, neither of its temperatures is given as a value.", "The remaining notes are on the crystal's structure and ground state.", "Without a U, the gap in r²SCAN of a compound with moments on an open d shell can be several times too narrow."]}, "run_times": {"this_property": ["r²SCAN single point (22 atoms, 48 k-points, spin-polarised, light settings): 15 s on 16 vCPUs (AMD EPYC).", "r²SCAN single point with exchange couplings (22 atoms, 96 k-points, spin-polarised): 18 min on 32 vCPUs (AMD EPYC).", "UppASD, classical Heisenberg Monte Carlo temperature scan with the model's ground state (6 spins and 620 couplings per cell, supercells of some thousands of spins): 74 s on 16 vCPUs (AMD EPYC).", "Together these used 10 vCPU-hours."]}}